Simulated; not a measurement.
{"formula": "Ba5Nb4O15", "space_group": "P-3m1", "property": "relaxed structure and ground state", "method": {"name": "vdW-DF2", "program": "VASP 6.6.1", "in_general": "The crystal is relaxed with density functional theory in VASP, a plane-wave PAW code, using vdW-DF2, a nonlocal van der Waals functional, with spin. DFT starts from a learned potential's guess (PET-MAD or PET-OMat) where that lies near the starting structure, and from the starting structure too where the guess goes far. A few collinear magnetic orders are tried wherever a moment survives, and the relaxation keeps the starting symmetry unless such an order lowers it. All this is at 0 K, for perfectly ordered crystals, without zero-point energy, spin–orbit coupling or a Hubbard U. VASP gives the energies, forces and stresses, and our own optimiser moves the atoms and the cell, with the stress corrected for the finite cutoff."}, "values": {"volume_Å3_per_atom": 15.43, "density_g_per_cm3": 5.82, "formation_energy_eV_per_atom": -3.295, "band_gap_eV": 2.67, "least_direct_gap_eV": 2.67, "magnetic_order": "none"}, "structure": {"cell": {"a": 5.947, "c": 12.094}, "sites": [["Ba", "1a", 0, 0, 0], ["Ba", "2d", "1/3", "2/3", 0.2085], ["Ba", "2d", "1/3", "2/3", 0.5702], ["Nb", "2c", 0, 0, 0.3167], ["Nb", "2d", "1/3", "2/3", 0.895], ["O", "3e", 0.5, 0, 0], ["O", "6i", 0.1626, 0.8374, 0.3867], ["O", "6i", 0.1702, 0.8298, 0.8085]], "relaxed_in": "vdW-DF2", "starting_structure": "a measured one from the Crystallography Open Database", "before_relaxation": {"space_group": "P-3m1", "cell": {"a": 5.795, "c": 11.788}, "sites": [["Ba", "1a", 0, 0, 0], ["Ba", "2d", "1/3", "2/3", 0.2086], ["Ba", "2d", "1/3", "2/3", 0.5728], ["Nb", "2c", 0, 0, 0.3187], ["Nb", "2d", "1/3", "2/3", 0.8959], ["O", "3e", 0.5, 0, 0], ["O", "6i", 0.163, 0.837, 0.3858], ["O", "6i", 0.1707, 0.8293, 0.8065]]}}, "measured": ["Measured at 298 K: a = 5.795 Å and c = 11.788 Å (Hojamberdiev et al., Dalton Transactions, 2016; COD 7039788). The relaxed volume is 8.1% larger. In the measured cell, the relaxed fractional coordinates put every atom within 0.04 Å of its measured place."], "notes_on_the_results": {"notes": ["Relaxed Ba₅Nb₄O₁₅: space group P-3m1, 24 atoms in the primitive cell, 15.43 Å³ per atom, 5.82 g/cm³", "Neighbours: Ba1 and Ba2 have 12 O at 2.78 to 3.05 Å [BaO₁₂ cuboctahedron]. Ba3 has 12 O (3 at 2.83, 6 at 3.02 and 3 at 3.34 Å) [BaO₁₂ anticuboctahedron]. Nb1 has 6 O (3 at 1.88 and 3 at 2.32 Å) [NbO₆ octahedron, uneven bonds, angles 82 to 101°]. Nb2 has 6 O (3 at 1.98 and 3 at 2.14 Å) [NbO₆ octahedron, angles 88 to 95°]. O1 has 2 Nb at 2.14 Å (180° apart) and 4 Ba (2 at 2.97 and 2 at 3.05 Å). O2 has 1 Nb at 1.88 Å and 4 Ba (1 at 2.78, 1 at 2.83 and 2 at 3.02 Å). O3 has 2 Nb at 1.98 and 2.32 Å (171° apart) and 4 Ba (1 at 2.91, 2 at 2.98 and 1 at 3.34 Å). The shortest Ba–Nb distance is 3.65 Å and Ba–Ba 3.83 Å.", "Formation energy: −3.295 eV per atom, from bcc Ba (space group Im-3m), bcc Nb (space group Im-3m) and O₂ molecules.", "Magnetism: no moments survive from a start with parallel spins.", "Band gap (vdW-DF2): 2.67 eV, direct, at Γ. The valence bands are as high at A, to within 0.01 eV."]}, "run_times": {"this_calculation": ["VASP, vdW-DF2 single point, 2 runs (24 atoms): 92 s (75 k-points) and 2.8 min (18 k-points, spin-polarised, light settings) on 32 vCPUs (AMD EPYC).", "The learned potential PET-OMat, finite-difference Hessian to precondition DFT's relaxation (24 atoms): 5 s on 4 vCPUs (AMD EPYC).", "VASP, vdW-DF2 relaxation (24 atoms, 18 k-points, 4 steps): 7.6 min on 32 vCPUs (AMD EPYC).", "VASP, vdW-DF2 single point with band energies (24 atoms, 36 k-points, bands at 70 k-points): 4.8 min on 32 vCPUs (AMD EPYC).", "Together these used 8.9 vCPU-hours."]}}